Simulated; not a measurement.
{"material": "amorphous Zr₇₅Al₁₃Si₁₂ oxide", "family": "amorphous high-κ oxides", "design": {"base": "Zr", "second": "Si", "second_percent": 12, "third": "Al", "third_percent": 13, "fourth": null, "fourth_percent": 0, "nitrogen": 0}, "nominal_atomic_percent": {"Al": 4.43, "O": 65.93, "Si": 4.09, "Zr": 25.55}, "method": "The learned potential PET-MAD-S 1.6 cooled 6 melts of about 99 atoms (starting temperature 3300 to 4100 K) at 73 to 91 K/ps, with its pressure corrected to DFT's, to 45% of their starting temperature, and then to 300 K in a few ps. r²SCAN+rVV10 then relaxed each glass's atoms and volume at 0 K. Springs kept the hot anions from pairing. So fast a quench leaves more disorder than a real glass has, and the composition may really crystallise or unmix. VASP then calculated the cells in r²SCAN+rVV10 at one k-point, without spin. A learned potential proposes how the ions follow a strain or a field, and directions in which it slides are pinned. That can leave one cell's modulus a fifth too high. The moduli are Voigt's averages, an upper bound. Neighbours are counted within 1.32 times the cation's usual distance to its three nearest anions, and their means are over the cations. The mean bond length averages each kind of bond's median. The formation energy is from the elements' crystals and molecules, with no correction. The electrons' responses are plain r²SCAN's. The spectrum is of independent electrons on a finer mesh, with the empty bands raised by HSE06's shift. Tauc's line is fitted where α is 30,000 to 200,000 per cm, and no gap is given where it ends well below the cells' lowest transitions. The index is at 633 nm, from ε∞ in a finite field, with that spectrum's dispersion.", "check_against_measurements": {"summary": "Against measurements on dense films and bulk glasses of oxides and oxynitrides, this method's mean error, and its root-mean-square error in a change, were: density 1% low and 5% (45 cases); Young's modulus 18% low and 21% (29 cases); index 1% high and 3% (34 cases); dielectric constant κ 3% low and 37% (76 cases); Tauc gap 13% low and 23% (31 cases, and 1 with no value). Over amorphous materials of all sorts, they were 1% high and 2% for 50 bond lengths, and 1% high and 13% for 53 coordination numbers. No formation energy or thermal conductivity was compared.", "properties": {"density": {"bar": "met", "least_change_taken_as_resolved": "12%"}, "Young's modulus": {"bar": "missed, with an error in a change of 21% (23% among films), against a bar of 11% and 64% for predicting no change", "least_change_taken_as_resolved": "26%"}, "refractive index": {"bar": "missed, with an error in a change of 4.1% among films, against a bar of 3.5% and 19% for predicting no change", "least_change_taken_as_resolved": "7%"}, "dielectric constant κ": {"bar": "missed, with an error in a change of 37% (45% among films), against a bar of 15% and 90% for predicting no change", "least_change_taken_as_resolved": "57%"}, "Tauc gap": {"bar": "missed, with an error in a change of 23%, against a bar of 9% and 39% for predicting no change", "least_change_taken_as_resolved": "26%"}, "mean bond length": {"bar": "missed, with an error in a change of 2.7% among films, against a bar of 2% and 22% for predicting no change", "least_change_taken_as_resolved": "4%"}, "mean coordination number": {"bar": "missed, with an error in a change of 13% (15% among films), against a bar of 10% and 69% for predicting no change", "least_change_taken_as_resolved": "17%"}}}, "known_limit": "In the comparison with measurements, five of nine films with much La or Zr had a calculated κ of 1.6 to 1.8 times the measured one, though two of LaLuO₃ had a third too little. So a rise in κ that comes from adding either may not be real.", "density_g_per_cm3": {"mean": 4.928, "standard_error": 0.066, "cells": 6}, "youngs_modulus_gpa": {"mean": 135.493, "standard_error": 7.932, "cells": 6}, "refractive_index": {"mean": 2.079, "standard_error": 0.017, "cells": 4}, "static_dielectric_constant": {"mean": 19.306, "standard_error": 0.333, "cells": 4}, "tauc_gap_ev": {"mean": 5.19, "standard_error": 0.058, "cells": 4}, "mean_coordination": {"mean": 6.0, "standard_error": 0.078, "cells": 6}, "mean_bond_length_angstrom": {"mean": 2.061, "standard_error": 0.009, "cells": 6}, "formation_energy_ev_per_atom": {"mean": -3.514, "standard_error": 0.006, "cells": 6}, "neighbours": {"Al": {"O": {"number": 4.577, "median_distance_angstrom": 1.809}}, "O": {"Al": {"number": 0.304, "median_distance_angstrom": 1.809}, "Si": {"number": 0.251, "median_distance_angstrom": 1.634}, "Zr": {"number": 2.545, "median_distance_angstrom": 2.133}}, "Si": {"O": {"number": 4.083, "median_distance_angstrom": 1.634}}, "Zr": {"O": {"number": 6.546, "median_distance_angstrom": 2.133}}}, "spectrum": {"note": "Near and below the gap it includes the defect states that so fast a quench leaves.", "photon_energy_ev": [4.2, 4.7, 5.2, 5.7, 6.2, 6.7, 7.2, 7.7, 8.2], "epsilon_2": [0.0, 0.0, 0.052, 0.411, 1.474, 3.134, 4.291, 4.842, 5.061]}, "notes_on_the_results": {"remarks": ["HSE06's highest filled and lowest empty levels at Γ, which may be a defect's, lie 5.17, 4.97, 5.08, 4.95 eV apart in the cells. It puts the six levels on each side of the gap 1.15 eV further apart, on average, than r²SCAN does.", "Tauc's line is fitted to the cells' mean r²SCAN spectrum of independent electrons, raised by that much, where α is 30,000 to 200,000 cm⁻¹. α first reaches 10,000 cm⁻¹ at 5.35 eV and 100,000 cm⁻¹ at 6.00 eV.", "The cells' own indices are 2.062, 2.051, 2.126, 2.076, and those cells' mean density is 4.978 g/cm³."]}, "run_times": ["melt and quench on the learned potential PET-MAD-S 1.6 (with VASP's single points, to correct its pressure), 6 runs (97 to 102 atoms): 2,856 to 6,950 s each on 4 vCPUs (AMD EPYC, Intel Xeon).", "r²SCAN+rVV10 relaxation in VASP, 6 runs (97 to 102 atoms): 197 to 1,417 s each on 16 vCPUs (AMD EPYC, Intel Xeon).", "r²SCAN response to a field in VASP, 4 runs (97 to 102 atoms): 1,440 to 2,478 s each on 16 vCPUs (AMD EPYC).", "r²SCAN+rVV10 force constants in VASP, 4 runs (97 to 102 atoms): 356 to 573 s each on 16 vCPUs (AMD EPYC, Intel Xeon).", "r²SCAN+rVV10 elastic constants in VASP, 6 runs (97 to 102 atoms): 635 to 807 s each on 16 vCPUs (AMD EPYC, Intel Xeon).", "HSE06 levels in VASP, 4 runs (97 to 102 atoms): 141 to 313 s each on 16 vCPUs (AMD EPYC, Intel Xeon).", "r²SCAN optical spectrum in VASP, 4 runs (97 to 102 atoms): 466 to 817 s each on 16 vCPUs (AMD EPYC, Intel Xeon)."]}